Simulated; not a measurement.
{"reaction": "SiMe3(CF3) → SiMe2(CF3) + Me", "what": "Loss of Me from trimethyl(trifluoromethyl)silane as a radical, in the gas", "ligands": {"Me": "methyl", "CF3": "trifluoromethyl"}, "about": "Each species is calculated as one uncharged molecule in vacuum, in its lowest form found, whatever its form in a real solid, liquid or vapour. Molecules are chosen to fill series, and some have never been made.", "series": ["Loss of Me from MMe3(CF3) as a radical, in the gas", "Loss of X from Si(CF3)X3 as a radical, in the gas", "Loss of Me from SiMe3Z as a radical, in the gas"], "method": {"program": "The DFT code, in Gaussian basis sets, with all electrons and scalar relativity (X2C).", "structures": "Shapes, conformers and spins were searched with the learned potential OrbMol-v2. The lowest few of each spin were then relaxed in PBE0-D3(BJ), which also gave the harmonic vibrations. That used x2c-TZVPPall on C and H, and the energies' basis on other atoms.", "energies": "Single points on those structures, each with a search for lower electronic states, in x2c-TZVPPall (quadruple zeta from K on) with added diffuse functions, and with no counterpoise correction. Open shells are unrestricted, and so is a singlet where that lowers it. Each species has the spin that is lowest in ωB97M-V, which is the main method. ωB97M(2) is a double hybrid.", "CCSD(T)": "On restricted Hartree–Fock orbitals, in x2c-TZVPPall, plus MP2's change on going to x2c-QZVPPall with added diffuse functions. Hf to Hg instead have cc-pwCVTZ-PP and cc-pwCVQZ-PP, with core potentials. The valence is correlated, with any shells just under it, and the rest is frozen. It isn't extrapolated to a complete basis.", "thermal_terms": "An ideal gas at 1 bar, of rigid rotors with PBE0-D3(BJ)'s unscaled harmonic vibrations. The entropy of modes under about 100 cm⁻¹ is damped by Grimme's formula. Only one conformer counts, so entropies and free energies of floppy molecules are rough. All the methods share these terms, and the spin–orbit shift.", "charges_and_bond_orders": "Intrinsic charges and spin populations come from the DFT code's own form of intrinsic atomic orbitals, and bond orders are Wiberg–Mayer indices in similar orbitals.", "spin_orbit_coupling": "Only degenerate radicals' first-order lowering is counted, from their PBE0 orbitals, or for a free atom from the DFT code's built-in PBE atom."}, "check_against_measurements": "On 36 measured main-group bond enthalpies (nearly all to H, halogens or alkyls, and none of them to Ga or In), ωB97M-V is off by a mean of 10 kJ/mol (3.1%), and passes the marks that were set beforehand. Its changes between like molecules are 18% off, and 40 of the 40 clear ones have the right sign. The other methods' mean errors are PBE0-D3(BJ) 4.7% on 39, r²SCAN-D4 5.4% on 39, ωB97M(2) 3.3%, CCSD(T) 3.3% on 38. Cases that the two ωB97M functionals were probably fitted to don't count for those.", "check_of_the_search": "Of 139 random reactions that were searched again, with 2.5 times the effort and other random starts, 0 of 263 species and 2 of 32 saddles came out over 4 kJ/mol lower. The largest fall in a barrier was 41 kJ/mol (13%). The reaction enthalpies moved by a mean of 0.1 kJ/mol (0.04%). That leaves out 1 whose repeat hadn't ended.", "products_less_reactants": {"enthalpy_at_298_K_kJ_per_mol": {"ωB97M-V": 401.5, "PBE0-D3(BJ)": 378.7, "r²SCAN-D4": 362.7, "ωB97M(2)": 399.6, "CCSD(T)": 391.0}, "agreement": "The 5 values agree on its sign. They span 39 kJ/mol, or 10% of ωB97M-V's.", "its_parts_kJ_per_mol": {"ωB97M-V electronic energy": 416.8, "spin–orbit shift": 0.0, "PBE0-D3(BJ) zero-point energy": -20.5, "heating to 298 K": 5.1}, "PBE0-D3(BJ)_entropy_at_298_K_J_per_mol_K": 173, "ωB97M-V_Gibbs_energy_at_1_bar_kJ_per_mol": {"298 K": 350, "500 K": 314, "700 K": 279}, "D3(BJ)_dispersion's_part_of_PBE0's_value_kJ_per_mol": 8.0}, "the_broken_bond_in_PBE0-D3(BJ)": {"ligand": "Me", "distances_Å": {"Si–C": 1.863}, "bond_order": 0.91, "relaxed_force_constant_N_per_m": 295, "ligand's_intrinsic_charge_e": -0.27, "ligand's_Bader_charge_e": -0.68, "electronic_energy_to_part_the_unrelaxed_fragments_kJ_per_mol": 429, "their_relaxation_afterwards_kJ_per_mol": {"the rest": -1, "the ligand": -35}}, "ceilings_on_the_rate": {"method": "A rough ceiling, as no path was searched: the equilibrium constant, times the rate at which the two products would rejoin if every collision of hard spheres 5 Å across did so, and at most kT/h. A barrier to rejoining, a change of spin or the need to line up makes the real rate lower, perhaps by powers of ten. It's the forward rate alone, in the high-pressure limit, so a small molecule at a reactor's pressure can be far slower, and a surface far faster. The rates aren't checked against measurements, and an error of 10 kJ/mol changes one 8-fold at 300 °C. The methods share their entropies, whose error can be tenfold too, and isn't in the spread.", "200 °C": {"log10_of_the_rate_per_s": {"ωB97M-V": -25.2, "PBE0-D3(BJ)": -22.7, "r²SCAN-D4": -20.9, "ωB97M(2)": -25.0, "CCSD(T)": -24.0}, "spread_across_methods_in_powers_of_ten": 4.3, "in_ωB97M-V": {"set_by": "the products' parting", "ΔH_kJ_per_mol": 402, "log10_of_the_prefactor_of_exp(−ΔH/RT)_per_s": 19.1}}, "300 °C": {"log10_of_the_rate_per_s": {"ωB97M-V": -17.5, "PBE0-D3(BJ)": -15.4, "r²SCAN-D4": -14.0, "ωB97M(2)": -17.3, "CCSD(T)": -16.5}, "spread_across_methods_in_powers_of_ten": 3.5, "in_ωB97M-V": {"set_by": "the products' parting", "ΔH_kJ_per_mol": 401, "log10_of_the_prefactor_of_exp(−ΔH/RT)_per_s": 19.1}}, "400 °C": {"log10_of_the_rate_per_s": {"ωB97M-V": -12.1, "PBE0-D3(BJ)": -10.3, "r²SCAN-D4": -9.1, "ωB97M(2)": -11.9, "CCSD(T)": -11.3}, "spread_across_methods_in_powers_of_ten": 3.0, "in_ωB97M-V": {"set_by": "the products' parting", "ΔH_kJ_per_mol": 401, "log10_of_the_prefactor_of_exp(−ΔH/RT)_per_s": 19.0}}}, "species": [{"species": "SiMe3(CF3)", "name": "trimethyl(trifluoromethyl)silane", "formula": "C4H9F3Si", "spin": "singlet", "starts_relaxed": {"by the learned potential": 16, "by DFT, until clearly higher": 1}, "in_PBE0-D3(BJ)": {"bonds_to_the_centre": [{"ligand": "Me", "count": 3, "distances_Å": {"Si–C": 1.863}, "bond_order": 0.91, "relaxed_force_constant_N_per_m": 295, "ligand's_intrinsic_charge_e": -0.27}, {"ligand": "CF3", "count": 1, "distances_Å": {"Si–C": 1.939}, "bond_order": 0.79, "relaxed_force_constant_N_per_m": 251, "ligand's_intrinsic_charge_e": -0.33}], "angles_degrees": {"C–Si–C": [106, 113]}, "centre's_charge_e": {"intrinsic": 1.14, "Bader": 2.83}, "dipole_moment_D": 3.09, "highest_filled_level_eV": -8.81, "orbital_gap_eV": 8.47, "zero_point_energy_kJ_per_mol": 328.3, "entropy_at_298_K_J_per_mol_K": 418, "strongest_harmonic_infrared_bands_[cm⁻¹,km/mol]": [[769, 47], [869, 298], [1104, 418], [1233, 107], [1279, 71]], "atoms_Å": "Si 0.000 0.000 0.000; C -1.658 -0.848 0.030; H -1.627 -1.730 0.674; H -1.950 -1.172 -0.971; H -2.433 -0.180 0.411; C 0.486 0.680 1.665; H -0.281 1.354 2.051; H 1.425 1.234 1.602; H 0.620 -0.129 2.386; C 1.332 -1.059 -0.757; H 1.505 -1.951 -0.150; H 1.051 -1.384 -1.761; H 2.274 -0.512 -0.829; F -0.556 1.182 -2.427; C -0.201 1.533 -1.171; F -1.146 2.396 -0.737; F 0.940 2.249 -1.286"}}, {"species": "SiMe2(CF3)", "name": "dimethyl(trifluoromethyl)silicon", "formula": "C3H6F3Si", "spin": "doublet", "⟨S²⟩_in_ωB97M-V": 0.751, "starts_relaxed": {"by the learned potential": 16, "by DFT, until clearly higher": 2}, "in_PBE0-D3(BJ)": {"bonds_to_the_centre": [{"ligand": "Me", "count": 2, "distances_Å": {"Si–C": 1.868}, "bond_order": 0.95, "relaxed_force_constant_N_per_m": 281, "ligand's_intrinsic_charge_e": -0.25}, {"ligand": "CF3", "count": 1, "distances_Å": {"Si–C": 1.943}, "bond_order": 0.82, "relaxed_force_constant_N_per_m": 240, "ligand's_intrinsic_charge_e": -0.31}], "angles_degrees": {"C–Si–C": [107, 114]}, "centre's_charge_e": {"intrinsic": 0.81, "Bader": 2.1}, "centre's_intrinsic_spin_population": 0.89, "dipole_moment_D": 2.98, "highest_filled_level_eV": -6.23, "orbital_gap_eV": 3.81, "zero_point_energy_kJ_per_mol": 229.6, "entropy_at_298_K_J_per_mol_K": 397, "strongest_harmonic_infrared_bands_[cm⁻¹,km/mol]": [[788, 63], [861, 59], [1089, 210], [1121, 201], [1203, 182]], "atoms_Å": "Si 0.000 0.000 0.000; C -0.068 0.143 1.861; H -0.773 -0.576 2.282; H 0.913 -0.041 2.300; H -0.391 1.149 2.147; C 1.111 1.256 -0.823; H 0.796 2.268 -0.552; H 1.070 1.162 -1.908; H 2.147 1.123 -0.506; F -1.889 0.233 -1.996; C -1.800 0.326 -0.656; F -2.702 -0.534 -0.145; F -2.236 1.567 -0.333"}}, {"species": "Me", "name": "methyl radical", "formula": "CH3", "smiles": "[CH3]", "spin": "doublet", "⟨S²⟩_in_ωB97M-V": 0.753}], "run_times": ["search over shapes, conformers and spins, with the learned potential OrbMol-v2, 3 runs (4 to 17 atoms): 14 to 40 s each on 4 vCPUs (AMD EPYC).", "PBE0-D3(BJ) relaxations and vibrations, in the DFT code (17 atoms): 93 s on 8 vCPUs (AMD EPYC).", "single points in four functionals, with PBE0's charges and bond orders, in the DFT code (17 atoms): 89 s on 8 vCPUs (AMD EPYC).", "PBE0-D3(BJ) relaxations and vibrations, in the DFT code, 2 runs (4 to 13 atoms): 14 to 131 s each on 4 vCPUs (AMD EPYC, Intel Xeon).", "single points in four functionals, with PBE0's charges and bond orders, in the DFT code, 2 runs (4 to 13 atoms): 15 to 74 s each on 4 vCPUs (AMD EPYC).", "CCSD(T) in a triple-zeta basis, and MP2 in a quadruple-zeta one, in the DFT code, 2 runs (13 to 17 atoms): 298 to 547 s each on 16 vCPUs (AMD EPYC).", "CCSD(T) in a triple-zeta basis, and MP2 in a quadruple-zeta one, in the DFT code (4 atoms): 4 s on 4 vCPUs (AMD EPYC).", "PBE0-D3(BJ) single points of the two unrelaxed fragments, in the DFT code (13 atoms): 9 s on 4 vCPUs (AMD EPYC)."]}